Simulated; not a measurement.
{"material": "Ru₂Si on GaP(001)", "family": "semiconductors under one contact", "design": {"semiconductor": "GaP", "face": "(001)", "contact": "Ru2Si"}, "name": "Ru₂Si on GaP(001)", "semiconductor": "GaP", "semiconductor_face": "(001)", "contact": "Ru2Si", "contact_structure": "Co₂Si type", "contact_space_group": "Pnma", "spin": "none, so any magnetic order is left out", "terminating_element": null, "segregated_element": null, "method": "Periodic cells of alternating semiconductor and contact, each with two interfaces and its own orientation of the contact, which takes the strain. The learned potential PET-MAD chose each cell's endings and arrangement. Our DFT code then relaxed all but the semiconductor's middle in r²SCAN (PAW, 480 eV). A barrier joins r²SCAN's Fermi level to the bulk's HSE06 band edges through the electrostatic potential in that middle, with spin–orbit coupling in the valence edge. It and the interface energy are means of the cell's two interfaces. The interface energy is against the bulk semiconductor and the strained contact, whose strain energy is the learned potential's, at the chemical potentials given, which are in the middle of any range that is left free, and against the pure element for any added atoms. That with no reservoir has each cell at the potentials that favour it least, of those that the two crystals allow. A relaxation has settled once its forces are under 0.12 eV/Å and the next step promises under 0.03 eV, or once they are under 0.35 eV/Å and two steps have gained under 0.03 eV.", "check_against_measurements": {"summary": "The calculated electron barriers were compared with 84 published values, for cleanly laid metals and a few silicides on 16 semiconductors, and their difference between two semiconductors under one contact was 0.42 eV off (root mean square), or 0.38 eV without two partly finished cases. Diamond, SiC, GaN and ZnO were then set aside, as their barriers had been 0.6 to 1.2 eV off in separate checks of changing the contact, and on the other eleven it was 0.30 eV off, against 0.58 eV for predicting none, with barriers that were 0.16 eV too low on average, and nearly 0.4 eV on ZnS, ZnTe and CdTe. The difference between two contacts on one III–V crystal was worse than predicting none, and so was that between two nitrides or other such compounds on Si or Ge. On Ge, counting a later comparison, six of the seven contacts that were calculated under 0.35 eV measure 0.49 to 0.60. The ordered alloys, InAs, GaSb, AlSb, AlP, BP, BAs, BeTe, CdSe, the polar faces of CdS, compound contacts on any of these but Si and Ge, hole barriers, interface energies and the effect of changing the face are unchecked.", "properties": {"electron barrier": {"bar": "missed, with an error in a change of 0.42 eV, against a bar of 0.40 and 1.50 for predicting no change, once two partly finished cases are counted", "least_change_taken_as_resolved": "0.45 eV"}}, "failed": {"a barrier's change between two contacts on one III–V crystal": "an error in a change of 0.22 eV, against a bar of 0.40 and 0.17 for predicting no change", "a barrier's change between two nitrides or other such compounds on Si or Ge": "an error in a change of 0.36 eV, against a bar of 0.40 and 0.26 for predicting no change"}}, "notes": ["with one cell, the barrier is that of the arrangement found, and another search could give a different one", "every interface is clean and at 0 K; the search lets the outer 3 to 4 Å of each crystal mix, which for a reactive metal can take up most or all of the contact, as that may be only 11 Å thick", "the search is short and can miss the lowest arrangement, and the barriers have no image lowering or band bending", "the k-mesh is shifted to leave out the zone's centre, so states at a band's very edge aren't sampled; a negative barrier means that the Fermi level lies in the band, and its size is rough", "VASP supplied the band edges' small steps from the k-mesh to the true extrema, and the spin–orbit shift"], "caution": "Some of these results are doubtful; see the notes after them.", "electron_barrier_eV": 1.3, "hole_barrier_eV": 0.94, "hse06_band_gap_eV": 2.23, "interface_energy_J_per_m2": 0.68, "interface_energy_with_no_reservoir_J_per_m2": 1.01, "values_are": "means over the cells", "cells_without_a_result": 0, "barrier_standard_error_eV": 0.27, "barrier_standard_error_is": "from the difference between a cell's two interfaces", "chemical_potentials_against_the_elements_eV": {"Ga": -0.53, "P": -0.53, "Ru": -0.3, "Si": -0.6}, "cells": [{"contact_face": "(100)", "contact_strains_percent": [4.2, -3.8], "area_angstrom2": 59.4, "formula": "Ga32P36Ru51Si25", "electron_barrier_eV": 1.3, "hole_barrier_eV": 0.94, "interface_energy_J_per_m2": 0.68, "rough_electron_barriers_at_the_semiconductors_upper_and_lower_faces_from_the_field_in_its_middle_eV": [1.56, 1.03], "k_mesh": [4, 4, 1], "largest_force_eV_per_angstrom": 0.062, "relaxation_settled": true, "thickest_mixed_layer_angstrom": 0.0, "contact_atoms": 76, "contact_atoms_over_3.6_angstrom_from_the_semiconductors": 50, "structure_from_the_learned_potential": {"lattice_angstrom": [[7.707, 0.0, 0.0], [0.0, 7.707, 0.0], [1.484, -1.933, 39.803]], "species": ["Ru", "Ru", "Ru", "Ru", "Si", "Si", "Ru", "Ru", "Si", "Si", "Ru", "Ru", "Ru", "Ru", "Ru", "Ru", "P", "P", "P", "P", "Ga", "Ga", "Ga", "Ga", "P", "P", "P", "P", "Ga", "Ga", "Ga", "Ga", "P", "P", "P", "P", "Ga", "Ga", "Ga", "Ga", "P", "P", "P", "P", "Ga", "Ga", "Ga", "Ga", "P", "P", "P", "P", "Ga", "Ga", "Ga", "Ga", "P", "P", "P", "P", "Ga", "Ga", "Ga", "Ga", "P", "P", "P", "P", "Ga", "Ga", "Ga", "Ga", "P", "P", "P", "P", "Ga", "Ga", "Ga", "Ga", "P", "P", "P", "P", "Ru", "Ru", "Ru", "Si", "Ru", "Ru", "Si", "Si", "Ru", "Ru", "Si", "Si", "Ru", "Ru", "Ru", "Ru", "Ru", "Ru", "Si", "Si", "Si", "Si", "Ru", "Ru", "Ru", "Ru", "Ru", "Ru", "Ru", "Ru", "Si", "Si", "Si", "Si", "Ru", "Ru", "Ru", "Ru", "Ru", "Ru", "Ru", "Ru", "Si", "Si", "Si", "Si", "Ru", "Ru", "Ru", "Ru", "Ru", "Ru", "Ru", "Ru", "Si", "Si", "Si", "Si", "Ru", "Ru"], "cartesian_positions_angstrom": [[6.19, 3.856, -14.206], [6.192, 7.71, -14.206], [2.872, 5.779, -13.934], [2.871, 1.925, -13.933], [5.235, 1.926, -13.204], [5.236, 5.78, -13.204], [0.138, 1.932, -13.234], [0.138, 5.784, -13.234], [1.708, 7.704, -12.711], [1.708, 3.85, -12.71], [4.183, 7.702, -12.098], [4.181, 3.848, -12.098], [6.868, 3.869, -11.583], [6.872, 7.723, -11.582], [2.043, 1.915, -11.283], [2.043, 5.772, -11.284], [4.269, 1.92, -10.697], [4.269, 5.775, -10.697], [7.562, 5.798, -10.554], [7.562, 1.946, -10.553], [5.809, 1.924, -8.889], [5.809, 5.778, -8.889], [1.949, 1.927, -8.854], [1.949, 5.781, -8.854], [5.779, -0.002, -7.517], [5.779, 3.852, -7.517], [1.928, 0.0, -7.489], [1.928, 3.854, -7.489], [3.865, 3.855, -6.123], [3.865, 0.001, -6.123], [-0.01, 3.854, -6.125], [-0.011, 0.001, -6.125], [3.854, 5.781, -4.769], [3.854, 1.927, -4.769], [0.0, 5.781, -4.769], [0.0, 1.927, -4.769], [5.781, 1.927, -3.406], [5.781, 5.781, -3.406], [1.927, 1.927, -3.406], [1.927, 5.781, -3.406], [5.781, 3.854, -2.044], [5.781, 0.0, -2.044], [1.927, 3.854, -2.044], [1.927, 0.0, -2.044], [0.0, 0.0, -0.681], [0.0, 3.854, -0.681], [3.854, 0.0, -0.681], [3.854, 3.854, -0.681], [0.0, 1.927, 0.681], [0.0, 5.781, 0.681], [3.854, 1.927, 0.681], [3.854, 5.781, 0.681], [1.927, 5.781, 2.044], [1.927, 1.927, 2.044], [5.781, 5.781, 2.044], [5.781, 1.927, 2.044], [1.927, 0.0, 3.406], [1.927, 3.854, 3.406], [5.781, 0.0, 3.406], [5.781, 3.854, 3.406], [3.854, 3.854, 4.769], [3.854, 0.0, 4.769], [7.708, 3.854, 4.769], [7.708, 0.0, 4.769], [3.878, 5.791, 6.139], [3.879, 1.915, 6.14], [7.678, 5.796, 6.118], [7.678, 1.91, 6.118], [1.912, 5.81, 7.436], [1.913, 1.898, 7.436], [5.792, 5.834, 7.565], [5.793, 1.873, 7.566], [1.942, 3.854, 8.737], [1.795, 7.707, 8.808], [5.988, 3.854, 8.844], [5.731, 7.705, 9.082], [3.933, 3.85, 9.908], [3.612, -0.004, 10.274], [0.232, 3.85, 10.416], [0.071, 7.705, 10.506], [2.703, 1.985, 11.671], [2.7, 5.711, 11.669], [5.866, 5.534, 12.103], [5.866, 2.167, 12.106], [0.43, 1.979, 12.228], [0.43, 5.726, 12.229], [4.097, 3.85, 12.314], [3.76, 7.708, 12.997], [6.147, 7.705, 13.108], [6.469, 3.852, 13.655], [0.985, 7.705, 13.605], [1.216, 3.852, 13.651], [2.598, 1.881, 13.999], [2.601, 5.825, 13.996], [5.27, 5.78, 14.461], [5.274, 1.921, 14.465], [7.682, 1.777, 15.002], [7.682, 5.926, 15.002], [4.232, 3.851, 15.311], [4.314, 7.706, 15.358], [1.79, 7.704, 16.043], [1.67, 3.849, 16.025], [6.899, 7.705, 16.422], [6.872, 3.85, 16.239], [2.981, 5.758, 16.715], [2.981, 1.941, 16.718], [5.584, 5.756, 16.898], [5.583, 1.943, 16.901], [0.51, 5.777, 17.646], [0.51, 1.923, 17.646], [3.822, 7.702, 17.963], [3.812, 3.85, 17.939], [6.464, 7.702, 18.784], [6.454, 3.849, 18.732], [1.335, 7.703, 18.863], [1.299, 3.849, 18.904], [5.159, 5.777, 19.374], [5.161, 1.922, 19.377], [2.6, 5.772, 19.519], [2.601, 1.926, 19.518], [7.689, 5.769, 20.296], [7.689, 1.933, 20.296], [4.33, 7.704, 20.589], [4.342, 3.851, 20.576], [1.704, 7.702, 21.355], [1.715, 3.848, 21.372], [6.865, 7.702, 21.516], [6.856, 3.848, 21.511], [2.993, 5.778, 21.985], [2.994, 1.919, 21.985], [5.562, 5.774, 22.121], [5.562, 1.918, 22.121], [0.472, 5.779, 22.937], [0.473, 1.92, 22.937], [3.82, 7.703, 23.213], [3.827, 3.849, 23.21], [6.437, 7.7, 24.004], [6.442, 3.846, 24.003], [1.317, 7.702, 24.112], [1.319, 3.849, 24.108], [5.14, 5.773, 24.553], [5.139, 1.921, 24.552], [2.6, 5.776, 24.768], [2.599, 1.923, 24.769]]}, "structure_relaxed_in_r2scan": {"lattice_angstrom": [[7.707, 0.0, 0.0], [0.0, 7.707, 0.0], [1.375, -1.931, 39.905]], "species": ["Ru", "Ru", "Ru", "Ru", "Si", "Si", "Ru", "Ru", "Si", "Si", "Ru", "Ru", "Ru", "Ru", "Ru", "Ru", "P", "P", "P", "P", "Ga", "Ga", "Ga", "Ga", "P", "P", "P", "P", "Ga", "Ga", "Ga", "Ga", "P", "P", "P", "P", "Ga", "Ga", "Ga", "Ga", "P", "P", "P", "P", "Ga", "Ga", "Ga", "Ga", "P", "P", "P", "P", "Ga", "Ga", "Ga", "Ga", "P", "P", "P", "P", "Ga", "Ga", "Ga", "Ga", "P", "P", "P", "P", "Ga", "Ga", "Ga", "Ga", "P", "P", "P", "P", "Ga", "Ga", "Ga", "Ga", "P", "P", "P", "P", "Ru", "Ru", "Ru", "Si", "Ru", "Ru", "Si", "Si", "Ru", "Ru", "Si", "Si", "Ru", "Ru", "Ru", "Ru", "Ru", "Ru", "Si", "Si", "Si", "Si", "Ru", "Ru", "Ru", "Ru", "Ru", "Ru", "Ru", "Ru", "Si", "Si", "Si", "Si", "Ru", "Ru", "Ru", "Ru", "Ru", "Ru", "Ru", "Ru", "Si", "Si", "Si", "Si", "Ru", "Ru", "Ru", "Ru", "Ru", "Ru", "Ru", "Ru", "Si", "Si", "Si", "Si", "Ru", "Ru"], "cartesian_positions_angstrom": [[6.264, 3.855, -14.144], [6.264, 7.706, -14.144], [2.959, 5.781, -13.978], [2.965, 1.927, -13.972], [5.338, 1.927, -13.063], [5.325, 5.781, -13.079], [0.21, 1.927, -13.475], [0.205, 5.781, -13.472], [1.767, 7.708, -12.782], [1.767, 3.853, -12.782], [4.168, 7.707, -12.088], [4.168, 3.855, -12.088], [7.313, 3.848, -11.592], [7.312, 7.713, -11.592], [1.909, 1.927, -11.339], [1.905, 5.781, -11.338], [4.144, 1.927, -10.686], [4.14, 5.781, -10.686], [7.452, 5.781, -10.474], [7.466, 1.927, -10.448], [5.662, 1.927, -8.851], [5.661, 5.78, -8.856], [2.017, 1.927, -8.887], [2.023, 5.781, -8.89], [5.759, -0.001, -7.501], [5.759, 3.855, -7.501], [1.949, -0.0, -7.521], [1.949, 3.855, -7.521], [3.854, 3.854, -6.117], [3.854, -0.0, -6.117], [-0.002, 3.854, -6.144], [-0.002, -0.0, -6.144], [3.854, 5.781, -4.769], [3.854, 1.927, -4.769], [0.0, 5.781, -4.769], [0.0, 1.927, -4.769], [5.781, 1.927, -3.406], [5.781, 5.781, -3.406], [1.927, 1.927, -3.406], [1.927, 5.781, -3.406], [5.781, 3.854, -2.044], [5.781, 0.0, -2.044], [1.927, 3.854, -2.044], [1.927, 0.0, -2.044], [0.0, 0.0, -0.681], [0.0, 3.854, -0.681], [3.854, 0.0, -0.681], [3.854, 3.854, -0.681], [0.0, 1.927, 0.681], [0.0, 5.781, 0.681], [3.854, 1.927, 0.681], [3.854, 5.781, 0.681], [1.927, 5.781, 2.044], [1.927, 1.927, 2.044], [5.781, 5.781, 2.044], [5.781, 1.927, 2.044], [1.927, 0.0, 3.406], [1.927, 3.854, 3.406], [5.781, 0.0, 3.406], [5.781, 3.854, 3.406], [3.854, 3.854, 4.769], [3.854, 0.0, 4.769], [7.708, 3.854, 4.769], [7.708, 0.0, 4.769], [3.875, 5.791, 6.139], [3.874, 1.916, 6.139], [7.677, 5.801, 6.118], [7.677, 1.906, 6.118], [1.909, 5.816, 7.438], [1.909, 1.889, 7.439], [5.787, 5.846, 7.56], [5.787, 1.86, 7.56], [1.914, 3.852, 8.726], [1.778, 7.706, 8.823], [6.017, 3.852, 8.819], [5.709, 7.706, 9.087], [3.95, 3.852, 9.819], [3.58, -0.003, 10.315], [0.227, 3.851, 10.436], [0.033, 7.704, 10.508], [2.676, 2.017, 11.692], [2.676, 5.684, 11.692], [5.843, 5.567, 12.104], [5.843, 2.134, 12.104], [0.4, 1.963, 12.24], [0.4, 5.738, 12.241], [4.093, 3.85, 12.22], [3.708, 7.704, 13.046], [6.128, 7.704, 13.133], [6.426, 3.85, 13.621], [0.978, 7.704, 13.622], [1.127, 3.85, 13.721], [2.589, 1.916, 14.027], [2.589, 5.784, 14.028], [5.282, 5.774, 14.493], [5.281, 1.925, 14.493], [7.686, 1.794, 15.033], [7.686, 5.905, 15.034], [4.237, 3.85, 15.31], [4.333, 7.703, 15.357], [1.809, 7.704, 16.005], [1.636, 3.85, 16.063], [6.964, 7.704, 16.483], [6.822, 3.85, 16.202], [2.955, 5.762, 16.766], [2.955, 1.937, 16.766], [5.592, 5.77, 16.928], [5.592, 1.93, 16.928], [0.521, 5.789, 17.696], [0.52, 1.91, 17.696], [3.809, 7.704, 17.952], [3.816, 3.85, 17.92], [6.468, 7.703, 18.815], [6.484, 3.85, 18.716], [1.317, 7.703, 18.922], [1.311, 3.85, 18.922], [5.212, 5.769, 19.443], [5.212, 1.93, 19.442], [2.619, 5.77, 19.554], [2.619, 1.929, 19.554], [7.703, 5.77, 20.38], [7.703, 1.93, 20.38], [4.345, 7.703, 20.6], [4.364, 3.849, 20.58], [1.732, 7.703, 21.402], [1.739, 3.849, 21.405], [6.848, 7.703, 21.544], [6.834, 3.849, 21.537], [3.034, 5.779, 22.013], [3.034, 1.919, 22.014], [5.575, 5.78, 22.214], [5.575, 1.918, 22.214], [0.475, 5.775, 23.03], [0.475, 1.924, 23.03], [3.871, 7.703, 23.241], [3.876, 3.849, 23.229], [6.477, 7.703, 24.064], [6.477, 3.849, 24.065], [1.4, 7.703, 24.014], [1.411, 3.85, 24.011], [5.171, 5.776, 24.634], [5.171, 1.922, 24.634], [2.647, 5.776, 24.783], [2.647, 1.922, 24.783]]}}], "notes_on_the_results": {"notes": ["in cell 1 the two interfaces together are rich in the semiconductor's anions, as the search could choose among a face's endings and add atoms; a real contact with fewer to draw on could have another barrier", "the search could add or remove atoms at the chemical potentials given, as if from a reservoir, and the interface energy includes what that gained; had the two crystals been their only source, with pure elements left over, the same cells would give 1.01 J/m², or less if those elements reacted in turn"]}, "run_times": ["structure search with the learned potential PET-MAD, 3 runs (144 to 214 atoms): 472 to 788 s each on 16 vCPUs (Intel Xeon).", "r²SCAN relaxation in our DFT code (144 atoms): 390 s on 16 vCPUs (AMD EPYC).", "r²SCAN single point in our DFT code (144 atoms): 926 s on 16 vCPUs (Intel Xeon)."]}